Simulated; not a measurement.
{"material": "amorphous Sb₃₃Ge₁₇Te₅₀", "family": "selector and phase-change alloys", "design": {"base": "Te", "second": "Ge", "second_percent": 17, "third": "Sb", "third_percent": 33, "fourth": null, "fourth_percent": 0}, "nominal_atomic_percent": {"Ge": 17.0, "Sb": 33.0, "Te": 50.0}, "method": "A learned potential (a NEP) cooled 6 melts of about 100 atoms (starting temperature 1200 K) at 0.7 to 6.3 K/ps, under 0.3 GPa, and another, PET-MAD, annealed them. r²SCAN+rVV10 then relaxed each glass's atoms and volume at 0 K. The melts were cooled under a load, which was chosen to bring six trial glasses near their measured densities. So fast a quench leaves more disorder than a real glass has, and the composition may really crystallise or unmix. The cells were relaxed in r²SCAN+rVV10 at one k-point, without spin, first by VASP and then more tightly by our DFT code, which moved a cell's atoms by up to 0.89 Å. The density, the neighbours, the spectrum and HSE06's levels are our DFT code's, of the cells as it left them. The moduli, the formation energy and any dielectric constant are VASP's, of the cells as VASP had left them. A cell counts as relaxed if no force is over 0.15 eV/Å. A learned potential proposes how the ions follow a strain or a field, and directions in which it slides are pinned. That can leave one cell's modulus a fifth too high. The moduli are Voigt's averages, an upper bound. Neighbours are counted within 0.4 Å of the sum of their covalent radii but not across four-membered rings, and their means are over the atoms. The mean bond length averages each kind of bond's median. The formation energy is from the elements' crystals and molecules, whose runs had their own cutoff and k-meshes, with no correction. The electrons' responses are plain r²SCAN's. The spectrum is our DFT code's, of independent electrons on a 2×2×2 mesh, with the empty bands raised by HSE06's shift. Tauc's line is fitted where α is 100,000 to 400,000 per cm. The index is at 1550 nm, from that spectrum alone. The index leaves out the defects' absorption, below the Tauc gap or under 0.25 eV in r²SCAN. A nearly gapless cell's index can be a fifth from the others'. The gap between a cell's HSE06 levels is left out where its gap at Γ in r²SCAN+rVV10 is under 0.25 eV, as such a cell may have a lower state with spin. In plain r²SCAN the mean gap of the cells whose HSE06 gaps are given is 0.50 eV at Γ, but 0.30 eV on the spectrum's mesh, so a gap at Γ can overstate a cell's band gap.", "check_against_measurements": {"summary": "Against measurements on chalcogenide films and glasses, this method's mean error, and its root-mean-square error in a change, were: density 3% low and 4% (32 cases, and 1 with no value); Young's modulus 14% low and 20% (32 cases); index 7% high and 11% (18 cases); dielectric constant κ 4% high and 24% (8 cases, and 2 with no value); Tauc gap 22% low and 29% (27 cases). Over amorphous materials of all sorts, they were 1% high and 2% for 50 bond lengths, and 1% high and 13% for 53 coordination numbers. Between like materials the Tauc gap did no better than predicting no change. There were too few cases to judge dielectric constant κ. No formation energy or thermal conductivity was compared. The check didn't have our DFT code's relaxation, spectra and levels, so the errors with those are untested.", "properties": {"density": {"bar": "met", "least_change_taken_as_resolved": "10%"}, "Young's modulus": {"bar": "missed, with an error in a change of 20%, against a bar of 13% and 44% for predicting no change", "least_change_taken_as_resolved": "22%"}, "refractive index": {"bar": "missed, with an error in a change of 11%, against a bar of 3.5% and 22% for predicting no change", "least_change_taken_as_resolved": "13%"}, "mean bond length": {"bar": "missed, with an error in a change of 2.7% among films, against a bar of 2% and 22% for predicting no change", "least_change_taken_as_resolved": "4%"}, "mean coordination number": {"bar": "missed, with an error in a change of 13% (15% among films), against a bar of 10% and 69% for predicting no change", "least_change_taken_as_resolved": "17%"}}, "failed": {"Tauc gap, between like materials": "an error in a change of 29%, against a bar of 9% and 24% for predicting no change"}}, "density_g_per_cm3": {"mean": 5.77, "standard_error": 0.02, "cells": 6}, "youngs_modulus_gpa": null, "refractive_index": {"mean": 5.088, "standard_error": 0.065, "cells": 6}, "tauc_gap_ev": {"mean": 0.578, "standard_error": 0.026, "cells": 6}, "mean_coordination": {"mean": 2.837, "standard_error": 0.03, "cells": 6}, "mean_bond_length_angstrom": {"mean": 2.821, "standard_error": 0.007, "cells": 6}, "formation_energy_ev_per_atom": {"mean": 0.044, "standard_error": 0.002, "cells": 6}, "reuss_lower_bound_on_youngs_modulus_gpa": null, "neighbours": {"Ge": {"Ge": {"number": 0.333, "median_distance_angstrom": 2.52}, "Sb": {"number": 0.49, "median_distance_angstrom": 2.739}, "Te": {"number": 2.696, "median_distance_angstrom": 2.723}}, "Sb": {"Ge": {"number": 0.253, "median_distance_angstrom": 2.739}, "Sb": {"number": 0.899, "median_distance_angstrom": 2.92}, "Te": {"number": 2.096, "median_distance_angstrom": 2.885}}, "Te": {"Ge": {"number": 0.917, "median_distance_angstrom": 2.723}, "Sb": {"number": 1.383, "median_distance_angstrom": 2.885}, "Te": {"number": 0.033, "median_distance_angstrom": 2.944}}}, "spectrum": {"note": "Near and below the gap it includes the defect states that so fast a quench leaves. There one cell's transition can dominate, and so coarse a mesh can exaggerate it.", "photon_energy_ev": [0.1, 0.6, 1.1, 1.6, 2.1, 2.6, 3.1, 3.6], "epsilon_2": [0.0, 2.918, 10.448, 18.208, 22.025, 21.898, 19.411, 15.859]}, "each_cells_hse06_gap_between_levels_at_gamma_ev": [null, 0.722, 0.764, 0.681, 0.753, 0.666], "hse06_shift_of_the_spectrum_ev": 0.243, "each_cells_refractive_index": [5.132, 5.332, 4.957, 5.084, 5.15, 4.879], "notes_on_the_results": {"why_null": "Values of youngs_modulus_gpa and reuss_lower_bound_on_youngs_modulus_gpa that aren't known to be sound are left out.", "remarks": ["4 of the 6 melts showed Bragg peaks at first, and ended amorphous only when cooled again, faster.", "Cell 1 gave no response to a field. As VASP had left it, its gap in r²SCAN is under 0.25 eV, which is too narrow for a finite field.", "Cell 2 gave no response to a field. As VASP had left it, its gap in r²SCAN is under 0.25 eV on the spectrum's finer mesh, which is too narrow for a finite field, and its response is left out.", "Cell 3 gave no response to a field. As VASP had left it, its gap in r²SCAN is under 0.25 eV on the spectrum's finer mesh, which is too narrow for a finite field, and its response is left out.", "Cell 4 gave no response to a field. As VASP had left it, its Born charges missed their sum rule by over 0.1 e an atom, as a stalled run's can, and it is left out.", "HSE06's highest filled and lowest empty levels at Γ may be a defect's.", "HSE06's shift is how much further apart it puts the six levels on each side of the gap, on average, than r²SCAN does.", "Tauc's line is fitted to the cells' mean r²SCAN spectrum of independent electrons, raised by HSE06's shift, where α is 100,000 to 400,000 cm⁻¹.", "The cells that have a spectrum have a mean density of 5.770 g/cm³.", "These cells' mean spectrum absorbs at the index's wavelength (α is about 50,000 cm⁻¹), so that figure is the real part."]}, "run_times": ["melt and quench on a learned NEP in LAMMPS, and an anneal on PET-MAD-S 1.6, 6 runs (98 to 102 atoms): 854 to 1,156 s each on 4 vCPUs (AMD EPYC).", "r²SCAN+rVV10 relaxation in our DFT code, 6 runs (98 to 102 atoms): 74 to 267 s each on 8 vCPUs (AMD EPYC, Intel Xeon).", "r²SCAN optical spectrum and HSE06 levels in our DFT code, 6 runs (98 to 102 atoms): 118 to 210 s each on 16 vCPUs (AMD EPYC, Intel Xeon)."]}